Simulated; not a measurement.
{"material": "amorphous SiO₂/largely crystalline HfO₂ with an oxide layer of 50% Gd and 50% Ho", "family": "dipole layers between amorphous silica and largely crystalline hafnia", "design": {"dopant": "Ho", "codopant": "Gd", "share": 50}, "added_cations_1e14_per_cm2": {"Gd": 3.63, "Ho": 3.63}, "method": "Learned potentials made this structure. NEP89 quenched the two films, and PET-MAD relaxed them, and then, with every mass set to 25 u, melted the middle of the stack at 5000 K, held it at 3200 K for 4.5 ps, cooled it to 1400 K in 9 ps and then to 100 K, and relaxed it. r²SCAN in VASP at 420 eV (PAW, Γ point, dipole correction) then relaxed it for up to 12 steps, towards 0.12 eV/Å. Atoms tagged 0 stayed where the potentials put them, and those tagged 2 moved as one body. A threshold shift is the vacuum step of a blank, which is the same stack with a layer of HfO₂, less this stack's. The learned potential is poor for open 4f shells, so it melted Y in place of Gd, and only the DFT relaxation tells the two apart. There Gd is trivalent, with its 4f electrons held in the core, so their levels are left out of the gap. The learned potential is poor for open 4f shells, so it melted Y in place of Ho, and only the DFT relaxation tells the two apart. There Ho is trivalent, with its 4f electrons held in the core, so their levels are left out of the gap. Our DFT code has no PAW file of Eu, Gd or Yb with 4f in the core, so VASP calculated these cells. The undoped ones are our DFT code's.", "check_against_measurements": "This method missed its check: for six elements, differences between mean shifts were 0.32 V off, where 0.25 was allowed and predicting no change gives 0.44. That supports a large change's direction, and not its size. The other quantities are unchecked. Measured with Gd alone, in other stacks: about −0.35 V from a cap of unknown dose, though +0.11 V without the gate's silicon overlayer (Caraveo-Frescas et al., Applied Physics Letters, 2012). No measured shift was compared for Ho.", "limits": "There is no silicon channel, gate metal or fixed charge, and the layer was put at the interface by hand. The potentials have no explicit long-range electrostatics. PET-MAD's energies favour large dipoles more than r²SCAN's do, so it probably exaggerates differences between layers. The slab's free faces can set its gap. The melt's height is fixed by an assumed volume for each oxide, which the added thickness mostly repeats.", "note": "This is one small glass. Its step scatters from glass to glass by 0.6 to 1.2 V, depending on the layer, so only the mean of many is a prediction. A state's shares are of its weight inside VASP's PAW spheres, and another division would give other shares.", "caution": "Some of these results are doubtful; see the notes after them.", "zero_of_the_shifts": "The blank only adds HfO₂ to HfO₂, which should shift nothing, yet its vacuum step lies 0.26 ± 0.05 V from that of the stack with no layer, for an unknown cause. So the zero of these shifts is unsure by about that much, and those from the blank were mostly more negative than the measured ones.", "threshold_shift_of_all_cells_V": {"mean": -0.358, "standard_error": 0.07, "cells": 127, "mean_from_the_stack_with_no_layer": -0.099}, "r2SCAN": {"vacuum_step_hafnia_less_silica_eV": -0.846, "slab_gap_eV": 4.357, "highest_filled_state_shares": {"O": 0.93, "Si": 0.0, "Hf": 0.03, "Gd": 0.0, "Ho": 0.04}, "lowest_empty_state_shares": {"O": 0.13, "Si": 0.0, "Hf": 0.86, "Gd": 0.0, "Ho": 0.0}, "threshold_shift_V": -0.549, "largest_force_left_eV_per_angstrom": 0.212, "dopants": {"Gd": {"effective_coordination_number": 5.9, "oxygen_bond_angstrom": 2.328, "share_of_its_oxygens_on_Si": 0.46, "share_of_its_oxygens_on_Hf": 0.58}, "Ho": {"effective_coordination_number": 4.56, "oxygen_bond_angstrom": 2.231, "share_of_its_oxygens_on_Si": 0.59, "share_of_its_oxygens_on_Hf": 0.53}}, "Si_O_Si_bridges": 40, "oxygens_on_one_Si": 16, "O_O_bonds": 0}, "structure_from_the_learned_potentials": {"cell_angstrom": [10.5, 10.5, 29.0], "elements": "O O Si O Si O O O O O Si Si O O O O O O O Si O O Si O O O O O Si O O O O Si O Si O Si O O Si O O O Si O O O Si O Si Si Si Si Si O O O O O O O O O Si Si Si Si O Si O Si O O O Hf O O O O O O O Hf Hf O O O O O Hf Hf O O O O O O Hf Hf O O Hf O Hf O O Hf Hf O Hf Hf O O Hf O Hf O O Hf O O O O O O Hf O Hf O O Hf O O O Hf O Hf Hf O O Hf Hf O O O O O O Gd O Gd Ho O O Ho Ho O O Ho Gd O Gd O", "tags": "11101100100001111100010011001010101110101001101101000000001100000111111121221212111222211121221111211111122112211222122221212222112211121122211211111111111111111111", "positions_angstrom": [[3.476, 5.533, 12.003], [10.223, 4.6, 9.362], [1.109, 0.65, 9.036], [2.556, 7.418, 8.576], [1.754, 1.849, 11.77], [9.5, 0.283, 15.286], [2.048, 0.667, 7.749], [3.734, 3.728, 5.815], [1.299, 9.635, 9.7], [0.396, 8.59, 7.531], [4.088, 7.032, 8.226], [5.14, 9.681, 6.697], [4.251, 5.845, 7.138], [0.296, 2.077, 12.557], [6.092, 9.123, 15.45], [6.716, 4.142, 12.233], [0.245, 7.22, 9.821], [0.86, 5.396, 11.608], [7.866, 5.01, 7.426], [4.957, 4.532, 6.5], [5.914, 10.472, 7.898], [8.093, 10.495, 9.359], [1.022, 4.642, 8.389], [4.654, 8.32, 7.436], [8.815, 1.979, 10.768], [3.597, 9.569, 14.635], [7.579, 8.41, 7.727], [7.849, 2.363, 8.166], [2.64, 3.172, 15.506], [9.134, 9.117, 5.655], [3.904, 3.49, 14.487], [1.551, 3.405, 7.477], [7.077, 4.462, 9.729], [1.189, 8.236, 8.88], [5.629, 1.003, 14.472], [10.235, 5.8, 10.498], [4.52, 8.284, 11.877], [7.139, 3.821, 8.246], [2.474, 3.293, 11.796], [9.204, 5.132, 5.283], [2.329, 4.781, 11.159], [6.347, 9.361, 5.621], [3.873, 10.435, 6.024], [2.26, 4.85, 9.502], [4.956, 10.3, 15.263], [7.524, 7.031, 5.54], [6.496, 6.609, 11.551], [1.483, 1.687, 10.177], [2.306, 0.413, 6.165], [2.568, 0.627, 12.328], [7.704, 5.474, 5.878], [7.001, 9.549, 8.721], [0.225, 5.644, 5.671], [2.143, 3.384, 5.935], [7.676, 8.526, 6.102], [5.615, 3.677, 7.717], [6.231, 4.824, 5.471], [2.024, 1.841, 5.432], [6.336, 8.807, 9.995], [10.152, 1.14, 8.541], [0.423, 7.21, 5.215], [0.58, 5.734, 7.265], [1.295, 9.807, 5.5], [1.266, 4.502, 5.106], [0.193, 8.676, 5.94], [5.502, 7.661, 10.787], [7.252, 5.177, 11.171], [8.723, 1.454, 9.22], [8.815, 5.746, 11.24], [9.71, 9.78, 13.998], [8.448, 2.36, 13.498], [9.234, 1.607, 12.301], [9.216, 6.999, 22.059], [5.567, 7.897, 18.662], [7.467, 9.752, 23.832], [5.719, 8.463, 23.453], [0.464, 8.442, 19.89], [2.221, 4.479, 21.869], [0.461, 5.739, 20.226], [3.97, 2.069, 23.891], [3.69, 3.034, 19.733], [9.142, 0.29, 18.079], [0.48, 3.269, 19.386], [9.223, 3.22, 23.457], [0.468, 0.635, 22.358], [5.724, 4.471, 21.872], [0.472, 2.069, 23.886], [2.047, 0.478, 18.109], [3.157, 3.123, 17.041], [1.952, 7.016, 13.759], [9.217, 8.464, 23.451], [9.378, 4.322, 19.804], [3.964, 9.753, 23.827], [7.468, 7.311, 23.879], [4.041, 0.108, 19.949], [7.467, 6.966, 16.525], [1.756, 4.538, 15.101], [7.5, 0.496, 20.233], [7.468, 5.88, 22.353], [9.278, 9.632, 19.755], [0.417, 0.384, 20.307], [6.584, 10.361, 17.93], [7.418, 6.928, 18.753], [2.01, 5.593, 18.115], [2.046, 9.774, 19.72], [3.966, 7.313, 23.879], [3.968, 4.508, 23.824], [2.128, 4.358, 19.71], [3.797, 1.617, 18.203], [0.464, 9.754, 23.823], [3.967, 5.882, 22.353], [7.618, 1.61, 18.371], [7.423, 5.622, 20.282], [7.472, 2.067, 23.894], [3.969, 0.635, 22.365], [0.47, 4.51, 23.82], [7.891, 4.84, 16.504], [5.722, 9.722, 21.874], [2.219, 7.002, 22.055], [5.723, 3.217, 23.459], [2.221, 1.749, 22.07], [8.902, 8.389, 14.403], [5.718, 6.995, 22.062], [9.486, 4.896, 15.33], [2.216, 9.725, 21.869], [9.221, 4.474, 21.869], [2.221, 3.221, 23.455], [5.722, 1.746, 22.077], [5.939, 9.609, 19.689], [8.279, 2.814, 16.762], [9.219, 1.75, 22.073], [7.47, 0.632, 22.366], [7.718, 3.167, 19.679], [7.546, 8.433, 20.148], [9.092, 8.126, 18.236], [2.217, 8.465, 23.448], [1.61, 1.893, 15.345], [3.214, 5.53, 14.022], [0.468, 5.884, 22.347], [7.473, 4.508, 23.827], [9.212, 9.725, 21.872], [5.673, 4.077, 19.698], [0.644, 7.13, 18.391], [0.469, 7.314, 23.875], [6.099, 5.213, 18.071], [4.172, 0.347, 16.62], [4.832, 6.742, 9.604], [6.618, 4.839, 15.009], [9.207, 10.488, 12.606], [9.932, 2.613, 15.152], [0.785, 9.407, 14.007], [2.692, 9.034, 12.757], [0.114, 6.814, 14.801], [4.35, 6.488, 15.353], [4.073, 5.543, 20.021], [6.318, 7.069, 14.664], [6.132, 3.005, 13.897], [0.715, 7.919, 16.517], [9.08, 5.507, 18.189], [1.905, 10.123, 16.019], [8.149, 9.337, 16.537], [5.699, 2.372, 18.399], [4.028, 6.563, 17.875], [2.534, 8.166, 18.508]]}, "structure_after_r2SCAN": {"cell_angstrom": [10.5, 10.5, 29.0], "elements": "O O Si O Si O O O O O Si Si O O O O O O O Si O O Si O O O O O Si O O O O Si O Si O Si O O Si O O O Si O O O Si O Si Si Si Si Si O O O O O O O O O Si Si Si Si O Si O Si O O O Hf O O O O O O O Hf Hf O O O O O Hf Hf O O O O O O Hf Hf O O Hf O Hf O O Hf Hf O Hf Hf O O Hf O Hf O O Hf O O O O O O Hf O Hf O O Hf O O O Hf O Hf Hf O O Hf Hf O O O O O O Gd O Gd Ho O O Ho Ho O O Ho Gd O Gd O", "tags": "11101100100001111100010011001010101110101001101101000000001100000111111121221212111222211121221111211111122112211222122221212222112211121122211211111111111111111111", "positions_angstrom": [[3.605, 5.624, 11.856], [10.253, 4.585, 9.382], [1.095, 0.642, 9.018], [2.556, 7.418, 8.576], [1.874, 1.942, 11.648], [9.788, 0.502, 14.989], [2.048, 0.667, 7.749], [3.734, 3.728, 5.815], [1.32, 9.638, 9.695], [0.396, 8.59, 7.531], [4.088, 7.032, 8.226], [5.14, 9.681, 6.697], [4.251, 5.845, 7.138], [0.449, 2.253, 12.471], [6.232, 9.323, 15.255], [6.655, 4.093, 12.124], [0.245, 7.218, 9.827], [0.978, 5.409, 11.58], [7.866, 5.01, 7.426], [4.957, 4.532, 6.5], [5.914, 10.472, 7.898], [8.063, 10.524, 9.386], [1.022, 4.642, 8.389], [4.654, 8.32, 7.436], [8.932, 2.144, 10.637], [3.729, 9.768, 14.508], [7.579, 8.41, 7.727], [7.849, 2.363, 8.166], [2.901, 3.308, 15.325], [9.134, 9.117, 5.655], [4.206, 3.671, 14.389], [1.551, 3.405, 7.477], [7.14, 4.491, 9.699], [1.189, 8.236, 8.88], [5.816, 1.127, 14.122], [10.296, 5.781, 10.522], [4.83, 8.195, 12.077], [7.139, 3.821, 8.246], [2.657, 3.344, 11.636], [9.204, 5.132, 5.283], [2.448, 4.841, 11.07], [6.347, 9.361, 5.621], [3.873, 10.435, 6.024], [2.299, 4.906, 9.426], [5.13, 10.513, 15.03], [7.524, 7.031, 5.54], [6.677, 6.602, 11.476], [1.436, 1.749, 10.098], [2.306, 0.413, 6.165], [2.688, 0.707, 12.149], [7.704, 5.474, 5.878], [7.001, 9.549, 8.721], [0.225, 5.644, 5.671], [2.143, 3.384, 5.935], [7.676, 8.526, 6.102], [5.615, 3.677, 7.717], [6.231, 4.824, 5.471], [2.024, 1.841, 5.432], [6.336, 8.824, 9.996], [10.136, 1.057, 8.469], [0.423, 7.21, 5.215], [0.58, 5.734, 7.265], [1.295, 9.807, 5.5], [1.266, 4.502, 5.106], [0.193, 8.676, 5.94], [5.613, 7.626, 10.803], [7.338, 5.131, 11.157], [8.741, 1.454, 9.177], [8.915, 5.626, 11.322], [9.872, 9.976, 13.714], [8.641, 2.613, 13.35], [9.375, 1.817, 12.161], [9.562, 7.344, 21.722], [5.881, 8.252, 18.402], [7.813, 10.097, 23.496], [6.066, 8.808, 23.116], [0.78, 8.782, 19.555], [2.567, 4.824, 21.532], [0.803, 6.092, 19.898], [4.317, 2.414, 23.554], [4.032, 3.37, 19.468], [9.424, 0.64, 17.765], [0.81, 3.633, 19.088], [9.569, 3.565, 23.12], [0.814, 0.98, 22.021], [6.071, 4.816, 21.535], [0.818, 2.414, 23.549], [2.351, 0.805, 17.858], [3.331, 3.391, 16.886], [2.169, 7.128, 13.619], [9.564, 8.809, 23.114], [9.712, 4.69, 19.482], [4.31, 10.098, 23.49], [7.814, 7.656, 23.542], [4.366, 0.444, 19.655], [7.729, 7.289, 16.239], [1.95, 4.582, 14.825], [7.826, 0.852, 19.909], [7.814, 6.225, 22.016], [9.599, 9.986, 19.432], [0.744, 0.708, 19.985], [6.844, 10.738, 17.633], [7.728, 7.282, 18.46], [2.331, 5.952, 17.799], [2.357, 10.09, 19.417], [4.312, 7.658, 23.542], [4.315, 4.854, 23.488], [2.471, 4.69, 19.373], [4.123, 1.914, 17.973], [0.81, 10.099, 23.486], [4.313, 6.227, 22.016], [7.915, 1.967, 18.053], [7.793, 5.97, 19.967], [7.819, 2.412, 23.557], [4.315, 0.98, 22.028], [0.816, 4.855, 23.483], [8.167, 5.211, 16.212], [6.068, 10.067, 21.537], [2.565, 7.347, 21.718], [6.069, 3.562, 23.122], [2.568, 2.094, 21.734], [8.983, 8.636, 14.108], [6.064, 7.34, 21.726], [9.762, 5.246, 15.048], [2.562, 10.07, 21.532], [9.567, 4.819, 21.532], [2.568, 3.566, 23.118], [6.068, 2.091, 21.74], [6.271, 9.956, 19.391], [8.47, 3.152, 16.39], [9.565, 2.095, 21.736], [7.816, 0.977, 22.029], [8.068, 3.527, 19.32], [7.87, 8.794, 19.837], [9.384, 8.467, 17.95], [2.564, 8.81, 23.111], [1.916, 2.007, 15.134], [3.43, 5.662, 13.865], [0.814, 6.229, 22.01], [7.819, 4.853, 23.49], [9.559, 10.07, 21.535], [5.983, 4.417, 19.384], [0.935, 7.449, 18.084], [0.815, 7.659, 23.538], [6.433, 5.552, 17.777], [4.444, 0.689, 16.365], [4.836, 6.793, 9.622], [6.91, 5.197, 14.718], [9.333, 10.697, 12.356], [10.291, 2.996, 14.859], [0.888, 9.427, 13.668], [2.886, 9.129, 12.62], [0.261, 7.173, 14.503], [4.598, 6.683, 15.112], [4.401, 5.877, 19.696], [6.516, 7.364, 14.331], [6.427, 3.162, 13.936], [0.912, 8.238, 16.215], [9.424, 5.866, 17.866], [2.098, 10.357, 15.885], [8.363, 9.638, 16.245], [6.002, 2.738, 18.082], [4.355, 6.924, 17.503], [2.807, 8.556, 18.092]]}, "notes_on_the_results": {"known_limit": "Where our DFT code holds a lanthanide's 4f shell in the core, it uses pslibrary's PAW files with an added f projector. That projector was set by agreement with VASP, so a repeat in VASP isn't wholly independent. "}, "run_times": ["melt and quench of 2 cells with the learned potential PET-MAD, 64 runs (164 atoms): 2,110 to 5,670 s each on 4 vCPUs (AMD EPYC, Intel Xeon).", "r²SCAN relaxation in VASP, 128 runs (164 atoms): 1,532 to 10,243 s each on 16 vCPUs (AMD EPYC, Intel Xeon).", "HSE06 single point in VASP, 4 runs (164 atoms): 1,679 to 2,540 s each on 16 vCPUs (AMD EPYC, Intel Xeon)."]}